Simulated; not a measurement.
{"formula": "Na2YBiS4", "space_group": "P2/m", "property": "refractive index and optical absorption", "method": {"name": "r²SCAN by independent particles, moved to HSE06's gap, without excitons, local fields, phonons or spin–orbit coupling", "program": "dft", "known_error": "In our tests on 54 crystals with direct gaps over 1.2 eV, it missed the refractive index measured below the gap by 3% on average, while Abbe numbers were about a quarter too high, and absorption near the edge was often only half the measured."}, "notes": ["If p, d or f levels of Bi form a band edge, spin–orbit coupling mixes them, which can shrink the spread between polarisations.", "The onsets share the error of HSE06's gap. In our tests on 56 compounds of Tl, Pb or Bi, HSE06 without spin–orbit coupling missed the measured gap by 0.5 eV on average, and was usually too wide.", "Coordinates of k are in the reciprocal axes of the conventional cell.", "The remaining notes are on the crystal's structure and ground state.", "Without spin–orbit coupling, the gap in r²SCAN of a compound of Pb, Bi or Po can be far wider than the real one, as it is in PbTe and Bi₂Te₃.", "With spin–orbit coupling a gap in r²SCAN is usually too narrow, so it needn't be nearer the real one than the gap without."], "caution": "Some of these results are doubtful; see the notes after them.", "values": {"refractive_index_at_long_wavelengths": 2.53, "electronic_permittivity": 6.38, "refractive_index_at_589_nm": 2.72, "refractive_index_at_589_nm_by_polarisation": {"nearly perpendicular to the ab plane": 2.56, "along b": 2.8, "at 5° from a": 2.8}, "birefringence_at_long_wavelengths": 0.186, "birefringence_at_589_nm": 0.245, "abbe_number": 9.9, "onset_of_direct_absorption_at_1_per_μm_eV": 3.05, "onset_above_band_gap_eV": 0.33, "onset_of_direct_absorption_at_10_per_μm_eV": 3.6, "direct_absorption_at_589_nm_per_μm": 0, "efficiency_of_an_ideal_solar_cell_0.5_μm_thick_by_direct_absorption_percent": 3.9}, "structure": {"cell": {"a": 6.982, "b": 4.008, "c": 7.053, "beta": 109.15}, "sites": [["Na", "1a", 0, 0, 0], ["Na", "1e", 0.5, 0.5, 0], ["Y", "1f", 0, 0.5, 0.5], ["Bi", "1g", 0.5, 0, 0.5], ["S", "2m", 0.2375, 0, 0.7299], ["S", "2n", 0.2476, 0.5, 0.2646]], "relaxed_in": "r²SCAN", "starting_structure": "a calculated one from the Alexandria database"}, "ground_state": {"method": "r²SCAN", "program": "dft", "energy_above_hull_meV_per_atom": 1, "magnetic_order": "none"}, "notes_on_the_results": {"notes": ["Every transition is moved up by 0.32 eV, which makes the least direct gap 2.90 eV, as in HSE06. The band gap in HSE06 is 2.72 eV, and without phonons nothing is absorbed between the two.", "The transition across r²SCAN's least direct gap, at the zone-boundary point k = (0.5, 0, 0), is allowed: its Kane energy 2|p|²/m is 1.45 eV, as a mean over polarisations.", "Some polarisation reaches 1 per μm at 2.92 eV, and at 3.47 eV all of them do, a spread of 0.55 eV. The first polarisation lies nearly perpendicular to the bc plane and the last along b, 90° apart.", "Up to 10 eV, the mean ε₂, smoothed by 0.1 eV, has a peak of 14 at 4.6 eV.", "Sunlight (AM1.5G) offers 3.8 mA/cm² above the band gap of 2.72 eV, of which a film 500 nm thick on a mirror, with no reflection at its front, absorbs 1.8 by direct transitions. With only the radiative loss of a perfect absorber with that gap, a film's efficiency would be 3.9%.", "Spin–orbit coupling, which is left out, narrows the least direct gap by 0.53 eV, and may move the onsets by as much. The Abbe number would be lower, with the edge so near to blue light. A solar cell's efficiency could be far from this one."]}, "run_times": {"this_property": ["HSE06 single point with band energies (8 atoms, 54 k-points, bands at 6 k-points): 9 s on 16 vCPUs (AMD EPYC).", "r²SCAN single point with independent-particle optics (8 atoms, 96 k-points, 24-point k-mesh for the optics, 75 bands, k·p interpolation between the k-points): 25 s on 4 vCPUs (AMD EPYC).", "r²SCAN single point with independent-particle optics (8 atoms, 96 k-points, 1 k-point for the optics, 22 empty bands): 21 s on 4 vCPUs (Intel Xeon).", "Together these used 5.5 vCPU-minutes."]}}